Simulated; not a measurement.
{"material": "amorphous SiO₂/largely crystalline HfO₂ with an oxide layer of 50% Ta and 50% Y", "family": "dipole layers between amorphous silica and largely crystalline hafnia", "design": {"dopant": "Y", "codopant": "Ta", "share": 50}, "added_cations_1e14_per_cm2": {"Ta": 3.63, "Y": 3.63}, "method": "Learned potentials made this structure. NEP89 quenched the two films, and PET-MAD relaxed them, and then, with every mass set to 25 u, melted the middle of the stack at 5000 K, held it at 3200 K for 4.5 ps, cooled it to 1400 K in 9 ps and then to 100 K, and relaxed it. r²SCAN at 500 eV (PAW, Γ point, dipole correction) then relaxed it for up to 12 steps, towards 0.12 eV/Å. Atoms tagged 0 stayed where the potentials put them, and those tagged 2 moved as one body. The undoped stacks' and crystalline oxides' values were calculated beforehand in the DFT code, with the same PAW files. A threshold shift is the vacuum step of a blank, which is the same stack with a layer of HfO₂, less this stack's.", "check_against_measurements": "This method missed its check: for six elements, differences between mean shifts were 0.32 V off, where 0.25 was allowed and predicting no change gives 0.44. That supports a large change's direction, and not its size. The other quantities are unchecked. Measured with Y alone, in other stacks: −0.14 V for 0.1 nm of its oxide, and −0.22 V for 0.7 nm (Zheng et al., IEEE Transactions on Electron Devices, 2022).", "limits": "There is no silicon channel, gate metal or fixed charge, and the layer was put at the interface by hand. The potentials have no explicit long-range electrostatics. PET-MAD's energies favour large dipoles more than r²SCAN's do, so it probably exaggerates differences between layers. The slab's free faces can set its gap. The melt's height is fixed by an assumed volume for each oxide, which the added thickness mostly repeats.", "note": "This is one small glass. Its step scatters from glass to glass by 0.6 to 1.2 V, depending on the layer, so only the mean of many is a prediction. A state's shares are as the DFT code divides it among the atoms, and another division would give other shares.", "zero_of_the_shifts": "The blank only adds HfO₂ to HfO₂, which should shift nothing, yet its vacuum step lies 0.26 ± 0.05 V from that of the stack with no layer, for an unknown cause. So the zero of these shifts is unsure by about that much, and those from the blank were mostly more negative than the measured ones. This layer's mean shift is negative from the blank and positive from the stack with no layer, so the calculation doesn't show which way it moves a threshold.", "threshold_shift_of_all_cells_V": {"mean": -0.255, "standard_error": 0.076, "cells": 125, "mean_from_the_stack_with_no_layer": 0.014}, "r2SCAN": {"vacuum_step_hafnia_less_silica_eV": -0.448, "slab_gap_eV": 3.915, "highest_filled_state_shares": {"Si": 0.0, "O": 0.95, "Hf": 0.05, "Y": 0.0, "Ta": 0.0}, "lowest_empty_state_shares": {"Si": 0.03, "O": 0.36, "Hf": 0.07, "Y": 0.02, "Ta": 0.52}, "threshold_shift_V": -1.157, "largest_force_left_eV_per_angstrom": 0.101, "dopants": {"Ta": {"effective_coordination_number": 4.52, "oxygen_bond_angstrom": 1.909, "share_of_its_oxygens_on_Si": 0.37, "share_of_its_oxygens_on_Hf": 0.47}, "Y": {"effective_coordination_number": 4.67, "oxygen_bond_angstrom": 2.221, "share_of_its_oxygens_on_Si": 0.37, "share_of_its_oxygens_on_Hf": 0.63}}, "Si_O_Si_bridges": 41, "oxygens_on_one_Si": 14, "O_O_bonds": 0}, "structure_from_the_learned_potentials": {"cell_angstrom": [10.5, 10.5, 30.0], "elements": "Si Si O O Si O O Si O Si Si Si O O O O Si Si O O O O Si O O O O O Si O Si O O O O O Si O Si O Si O O O O O O O O O Si O Si Si Si Si O Si O O O O O Si Si O O O O O O Si O Hf O Hf O O O O O O O O O Hf O Hf Hf O O O O O O Hf Hf O Hf Hf O O O O O O Hf Hf O Hf Hf Hf O O Hf O Hf O O Hf O Hf O O Hf Hf O Hf O O O O O O Hf O O O O Hf O Hf O O O O O O Y O Ta Ta Y Ta Ta O Y O O O O O O O O Y O O", "tags": "011000010001101000101101010110100101011010111000000101110001111011010101222121111121211212211212111121122221112122212222222212112221112211221111111111111111111111111111", "positions_angstrom": [[4.136, 7.156, 6.547], [4.17, 8.389, 11.835], [8.337, 3.555, 11.455], [8.192, 3.64, 8.866], [0.783, 10.255, 6.199], [3.46, 0.611, 9.231], [5.888, 6.121, 8.766], [3.876, 6.161, 14.137], [10.328, 5.417, 8.144], [1.398, 2.364, 6.693], [1.23, 7.497, 6.118], [6.386, 7.45, 15.159], [9.519, 6.905, 11.97], [1.045, 3.868, 6.269], [2.85, 1.332, 11.809], [9.166, 0.664, 9.064], [3.33, 0.616, 7.624], [4.938, 7.411, 9.163], [3.546, 4.648, 13.629], [4.761, 0.127, 7.085], [7.683, 0.004, 12.775], [7.503, 7.195, 20.737], [5.347, 4.935, 7.744], [3.632, 3.656, 11.158], [4.253, 4.158, 8.653], [7.584, 8.427, 11.17], [7.31, 9.97, 7.3], [1.001, 6.334, 10.316], [8.634, 7.329, 10.693], [4.71, 5.647, 6.428], [7.655, 4.402, 10.196], [0.608, 2.029, 8.074], [0.932, 1.259, 5.564], [1.063, 0.26, 10.12], [3.703, 7.352, 8.106], [3.898, 7.429, 13.098], [5.804, 9.42, 7.369], [6.111, 4.258, 10.616], [0.441, 6.137, 11.849], [8.168, 1.87, 6.919], [0.094, 1.359, 9.444], [9.794, 10.191, 6.796], [9.788, 2.036, 12.897], [2.971, 9.304, 11.242], [5.355, 6.18, 14.872], [0.265, 6.257, 5.675], [1.03, 7.616, 7.748], [5.348, 8.243, 6.3], [2.071, 10.156, 7.218], [5.714, 8.797, 8.872], [7.937, 3.423, 7.292], [0.011, 2.619, 10.438], [8.584, 0.428, 7.543], [2.623, 0.281, 10.609], [4.776, 3.43, 10.05], [2.078, 0.632, 15.295], [6.418, 3.913, 7.115], [10.377, 4.962, 6.582], [2.784, 7.264, 5.691], [4.559, 7.305, 10.699], [2.675, 1.86, 14.415], [8.032, 5.926, 10.208], [0.244, 4.543, 12.186], [0.256, 6.779, 8.913], [6.964, 9.054, 12.547], [5.535, 8.576, 15.899], [2.973, 2.084, 6.994], [9.547, 7.764, 9.423], [0.846, 8.879, 5.348], [6.928, 3.75, 16.665], [8.918, 4.305, 6.337], [9.935, 3.184, 11.817], [3.537, 0.315, 24.588], [10.157, 7.313, 23.124], [6.023, 2.063, 22.824], [8.268, 5.27, 20.527], [6.02, 5.562, 22.831], [2.406, 7.252, 20.709], [7.229, 0.995, 19.96], [4.785, 3.936, 21.055], [10.374, 8.024, 15.756], [4.7, 8.836, 18.871], [0.771, 9.061, 22.832], [7.34, 3.481, 20.667], [0.769, 5.564, 22.837], [5.322, 4.325, 17.729], [4.598, 5.848, 18.89], [2.244, 2.064, 24.216], [9.348, 0.527, 14.218], [8.785, 3.812, 24.593], [8.746, 2.068, 22.629], [9.773, 5.617, 19.097], [9.691, 0.17, 20.878], [3.499, 2.07, 22.632], [7.473, 8.628, 18.606], [10.156, 3.813, 23.121], [0.664, 3.97, 19.444], [1.95, 5.496, 18.837], [8.89, 1.99, 20.324], [5.64, 2.136, 20.464], [6.021, 9.062, 22.829], [8.527, 2.054, 15.328], [9.834, 3.845, 20.967], [3.497, 9.061, 22.635], [3.535, 3.812, 24.591], [8.743, 5.562, 22.636], [2.243, 5.562, 24.221], [3.575, 9.065, 20.539], [0.454, 4.901, 16.681], [8.757, 8.897, 20.374], [2.242, 9.061, 24.219], [8.688, 8.804, 16.922], [8.785, 0.316, 24.583], [8.784, 7.313, 24.594], [7.492, 9.061, 24.217], [10.11, 7.548, 20.929], [10.16, 0.313, 23.116], [6.344, 3.812, 24.642], [3.494, 5.562, 22.634], [7.494, 2.064, 24.213], [3.534, 7.312, 24.589], [4.909, 0.314, 23.118], [6.346, 0.315, 24.642], [1.094, 3.811, 24.648], [1.008, 7.465, 19.33], [7.492, 5.562, 24.219], [2.031, 3.993, 20.779], [3.399, 5.403, 20.554], [1.096, 0.314, 24.642], [1.094, 7.315, 24.652], [6.344, 7.313, 24.645], [5.005, 2.688, 18.681], [4.648, 0.339, 20.951], [6.258, 0.944, 16.962], [4.906, 3.812, 23.117], [8.746, 9.059, 22.634], [7.07, 5.541, 18.711], [8.76, 3.032, 18.357], [0.772, 2.065, 22.829], [4.906, 7.311, 23.118], [0.454, 2.017, 19.234], [6.025, 7.301, 19.331], [4.854, 7.372, 21.006], [9.018, 0.393, 17.628], [5.405, 9.415, 12.173], [1.263, 6.886, 13.009], [3.574, 4.574, 16.747], [5.264, 2.344, 13.128], [0.75, 0.244, 18.121], [6.979, 7.934, 13.705], [7.852, 1.844, 17.022], [1.023, 8.291, 14.329], [6.768, 1.782, 11.741], [3.534, 2.812, 12.914], [2.089, 5.762, 16.836], [1.87, 7.532, 17.471], [4.688, 10.053, 17.1], [5.483, 1.971, 10.079], [2.693, 0.545, 16.81], [7.662, 7.013, 16.15], [0.472, 0.69, 15.546], [1.914, 9.447, 19.505], [2.381, 9.615, 14.669], [2.639, 6.626, 15.136], [10.466, 9.448, 13.406], [8.654, 5.068, 17.172], [8.26, 9.814, 15.349], [10.025, 8.755, 18.595]]}, "structure_after_r2SCAN": {"cell_angstrom": [10.5, 10.5, 30.0], "elements": "Si Si O O Si O O Si O Si Si Si O O O O Si Si O O O O Si O O O O O Si O Si O O O O O Si O Si O Si O O O O O O O O O Si O Si Si Si Si O Si O O O O O Si Si O O O O O O Si O Hf O Hf O O O O O O O O O Hf O Hf Hf O O O O O O Hf Hf O Hf Hf O O O O O O Hf Hf O Hf Hf Hf O O Hf O Hf O O Hf O Hf O O Hf Hf O Hf O O O O O O Hf O O O O Hf O Hf O O O O O O Y O Ta Ta Y Ta Ta O Y O O O O O O O O Y O O", "tags": "011000010001101000101101010110100101011010111000000101110001111011010101222121111121211212211212111121122221112122212222222212112221112211221111111111111111111111111111", "positions_angstrom": [[4.136, 7.156, 6.547], [4.181, 8.437, 11.81], [8.33, 3.565, 11.455], [8.192, 3.64, 8.866], [0.783, 10.255, 6.199], [3.46, 0.611, 9.231], [5.888, 6.121, 8.766], [3.902, 6.239, 14.119], [10.328, 5.417, 8.144], [1.398, 2.364, 6.693], [1.23, 7.497, 6.118], [6.421, 7.512, 15.11], [9.52, 6.938, 11.95], [1.045, 3.868, 6.269], [2.873, 1.374, 11.799], [9.166, 0.664, 9.064], [3.33, 0.616, 7.624], [4.938, 7.411, 9.163], [3.562, 4.736, 13.594], [4.761, 0.127, 7.085], [7.706, 0.029, 12.704], [7.517, 7.316, 20.658], [5.347, 4.935, 7.744], [3.614, 3.701, 11.139], [4.253, 4.158, 8.653], [7.575, 8.438, 11.111], [7.31, 9.97, 7.3], [1.005, 6.352, 10.309], [8.636, 7.338, 10.668], [4.71, 5.647, 6.428], [7.655, 4.407, 10.193], [0.608, 2.029, 8.074], [0.932, 1.259, 5.564], [1.057, 0.297, 10.142], [3.703, 7.352, 8.106], [3.911, 7.51, 13.09], [5.804, 9.42, 7.369], [6.11, 4.275, 10.603], [0.444, 6.172, 11.845], [8.168, 1.87, 6.919], [0.086, 1.378, 9.448], [9.794, 10.191, 6.796], [9.834, 2.061, 12.864], [2.968, 9.336, 11.235], [5.386, 6.239, 14.841], [0.265, 6.257, 5.675], [1.03, 7.616, 7.748], [5.348, 8.243, 6.3], [2.071, 10.156, 7.218], [5.714, 8.797, 8.872], [7.937, 3.423, 7.292], [-0.003, 2.665, 10.405], [8.584, 0.428, 7.543], [2.622, 0.317, 10.617], [4.769, 3.448, 10.055], [2.072, 0.707, 15.274], [6.418, 3.913, 7.115], [10.377, 4.962, 6.582], [2.784, 7.264, 5.691], [4.553, 7.325, 10.695], [2.651, 1.94, 14.391], [8.047, 5.925, 10.197], [0.237, 4.577, 12.176], [0.256, 6.779, 8.913], [6.977, 9.085, 12.485], [5.573, 8.643, 15.84], [2.973, 2.084, 6.994], [9.543, 7.765, 9.393], [0.846, 8.879, 5.348], [6.953, 3.84, 16.571], [8.918, 4.305, 6.337], [9.935, 3.217, 11.797], [3.552, 0.453, 24.505], [10.172, 7.451, 23.041], [6.038, 2.201, 22.741], [8.282, 5.401, 20.45], [6.036, 5.7, 22.748], [2.446, 7.38, 20.626], [7.241, 1.159, 19.816], [4.803, 4.077, 20.967], [10.395, 8.092, 15.701], [4.725, 8.958, 18.78], [0.787, 9.199, 22.749], [7.354, 3.618, 20.604], [0.785, 5.702, 22.754], [5.364, 4.46, 17.64], [4.605, 5.98, 18.797], [2.259, 2.202, 24.133], [9.378, 0.552, 14.172], [8.801, 3.95, 24.51], [8.762, 2.206, 22.545], [9.786, 5.734, 19.013], [9.691, 0.294, 20.782], [3.515, 2.208, 22.549], [7.493, 8.744, 18.538], [10.172, 3.951, 23.038], [0.681, 4.091, 19.389], [1.973, 5.609, 18.774], [8.896, 2.125, 20.25], [5.652, 2.275, 20.383], [6.037, 9.2, 22.746], [8.508, 2.082, 15.242], [9.844, 3.985, 20.891], [3.513, 9.199, 22.552], [3.55, 3.95, 24.507], [8.759, 5.7, 22.553], [2.258, 5.7, 24.138], [3.612, 9.198, 20.46], [0.487, 4.971, 16.612], [8.776, 9.01, 20.302], [2.258, 9.199, 24.136], [8.705, 8.908, 16.878], [8.801, 0.453, 24.5], [8.799, 7.451, 24.511], [7.507, 9.199, 24.134], [10.134, 7.668, 20.849], [10.175, 0.451, 23.032], [6.36, 3.95, 24.559], [3.51, 5.7, 22.551], [7.509, 2.202, 24.13], [3.55, 7.45, 24.506], [4.925, 0.451, 23.035], [6.362, 0.453, 24.559], [1.11, 3.949, 24.565], [1.046, 7.604, 19.263], [7.507, 5.699, 24.136], [2.048, 4.116, 20.719], [3.416, 5.521, 20.475], [1.112, 0.452, 24.559], [1.109, 7.453, 24.569], [6.359, 7.451, 24.562], [5.033, 2.842, 18.6], [4.682, 0.47, 20.864], [6.242, 1.031, 16.874], [4.921, 3.95, 23.034], [8.761, 9.197, 22.551], [7.08, 5.643, 18.625], [8.764, 3.136, 18.265], [0.787, 2.203, 22.746], [4.922, 7.449, 23.035], [0.443, 2.146, 19.188], [6.037, 7.42, 19.249], [4.888, 7.522, 20.922], [9.016, 0.486, 17.531], [5.422, 9.464, 12.116], [1.274, 6.918, 12.992], [3.6, 4.678, 16.666], [5.245, 2.416, 13.144], [0.748, 0.369, 18.098], [6.994, 7.968, 13.64], [7.833, 1.94, 16.945], [1.077, 8.344, 14.316], [6.74, 1.81, 11.772], [3.519, 2.888, 12.912], [2.107, 5.849, 16.8], [1.899, 7.638, 17.401], [4.671, 10.132, 16.99], [5.472, 1.986, 10.098], [2.678, 0.664, 16.789], [7.689, 7.082, 16.09], [0.467, 0.744, 15.5], [1.938, 9.569, 19.438], [2.426, 9.699, 14.667], [2.678, 6.735, 15.106], [10.532, 9.488, 13.36], [8.693, 5.152, 17.094], [8.275, 9.84, 15.259], [10.05, 8.874, 18.523]]}, "run_times": ["melt and quench of 2 cells with the learned potential PET-MAD, 64 runs (168 atoms): 2,266 to 6,217 s each on 4 vCPUs (AMD EPYC, Intel Xeon).", "r²SCAN relaxation, 128 runs (168 atoms): 132 to 744 s each on 16 vCPUs (AMD EPYC, Intel Xeon).", "HSE06 single point, 4 runs (168 atoms): 416 to 631 s each on 16 vCPUs (AMD EPYC)."]}